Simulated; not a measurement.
{"formula": "BiTa3O9", "space_group": "P2_1/m", "property": "point defect", "of": {"defect": "Bi vacancy"}, "method": {"name": "HSE06 supercell at one k-point, with the atoms held where r²SCAN left them after a search in PBEsol, and corrected for its size", "program": "VASP 6.6.1, with our DFT code for the band gap and the permittivities, and pydefect 0.10.1 for the correction", "known_error": "This sort of defect wasn't checked systematically, but donors' levels deeper than 0.1 eV were 0.3 eV from measured ones on average, and anion vacancies' 0.5 eV."}, "notes": ["Charges from +3 to −3 were calculated, in a supercell of 104 atoms whose images lie 11.2 Å apart. There, at one mean-value k-point, away from Γ, VASP relaxed 56 defect structures with PBEsol, and then, with r²SCAN, the best at each charge that the defect held. A relaxation stops, often at its first step in the second functional, once it is predicted to gain under 4 meV more in the first or 8 meV in the second, and that gain is counted. One that runs out of steps may have up to 50 meV left. The size correction (after Kumagai and Oba) uses a static permittivity taken as 45 to over 200 by axis. In our DFT code's perturbation theory with r²SCAN a polar vibration is imaginary, at 64i cm⁻¹, so the crystal has no static permittivity of its own, and that vibration is taken as real and very soft.", "At a charge of −1 or above, the vacancy's holes can bond the anions around it in many ways. So further starting structures brought those anions together, or moved one towards the empty site. The most promising new structures, if any, were also relaxed in r²SCAN, and count where it finds them clearly lower. A still lower one isn't ruled out.", "Each charge's spin was chosen at a k-point that splits degenerate levels, and in PBEsol unless another came close there, so a higher one may be the true one. Only the nearest neighbours are listed, so longer bonds may be left out.", "In such a compound of Bi and Ta, HSE06's gap may be too wide as well as too narrow, and the levels' depths err with it.", "The remaining notes are on the crystal's structure and ground state.", "With spin–orbit coupling a gap in r²SCAN is usually too narrow, so it needn't be nearer the real one than the gap without."], "caution": "Some of these results are doubtful; see the notes after them.", "values": {"host_band_gap_eV": 4.25, "stable_charges": [1, -3], "transition_levels": [{"charges": "+1/-3", "above_valence_band_eV": 0.95, "below_conduction_band_eV": 3.3}]}, "structure": {"cell": {"a": 5.393, "b": 7.545, "c": 8.25, "beta": 92.55}, "sites": [["Bi", "2e", 0.0409, 0.25, 0.438], ["Ta", "2a", 0, 0, 0], ["Ta", "4f", 0.4729, 0.0062, 0.6995], ["O", "2e", 0.087, 0.25, 0.9838], ["O", "2e", 0.3518, 0.25, 0.6601], ["O", "2e", 0.435, 0.25, 0.3122], ["O", "4f", 0.1573, 0.5563, 0.789], ["O", "4f", 0.2664, 0.537, 0.4681], ["O", "4f", 0.3176, 0.55, 0.1228]], "relaxed_in": "r²SCAN", "starting_structure": "a calculated one from the Alexandria database"}, "ground_state": {"method": "r²SCAN", "program": "our DFT code", "energy_above_hull_meV_per_atom": 11, "magnetic_order": "none"}, "notes_on_the_results": {"notes": ["By its imaginary polar vibration the perfect crystal would distort at 0 K, and these numbers are for the undistorted form.", "VASP then ran HSE06 on five of the defect's structures and on the perfect cell, with the atoms held. Those are the states that were stable in r²SCAN or might become so, and the hybrid hasn't tested any other charge. The valence-band top is the perfect cell's highest level, moved by r²SCAN's step from its k-point to the true top, and the gap of 4.3 eV is HSE06's by our DFT code. These values leave out spin–orbit coupling, which narrows the ground state's gap by 0.20 eV.", "As the Fermi level rises through the gap, the defect's charge goes from +1 to −3. (+1/−3) lies 0.95 eV above the valence-band top and 3.30 eV below the conduction-band bottom. It takes more than one electron at once (negative U), and there the charge 0 lies 0.60 eV higher, −1 lies 0.95 eV higher and −2 lies 0.49 eV higher.", "Counting from the valence-band top, the study from r²SCAN's energies, in the same gap, has (+1/−3) at 0.83 eV.", "At a charge of −3, its 8 nearest O (at first 2.41 to 2.57 Å away) move about 0.15 Å outwards. At a charge of +1, with two unpaired electrons and 96% of the atoms' spin on two O, one O atom nearby moves 1.2 Å towards the site, and then has 1 O at 1.22 Å, while one other O atom moves 1.1 Å towards the site.", "At a charge of +1, HSE06 leaves a force of 1.7 eV/Å, net of any in the perfect cell, on an atom, so that state might gain up to some tenths of an eV by relaxing.", "The remaining notes are on the crystal's structure and ground state.", "Without spin–orbit coupling, a wide gap in r²SCAN of an oxide of Bi is typically within about 10% of the measured edge of absorption."]}, "run_times": {"this_property": ["Our DFT code, HSE06 single point with band energies (26 atoms, 16 k-points, bands at 3 k-points): 1.7 min on 16 vCPUs (AMD EPYC).", "Our DFT code, r²SCAN single point with band energies (26 atoms, 60 k-points, bands at 4 k-points): 9 s on 16 vCPUs (AMD EPYC).", "Our DFT code, r²SCAN DFPT Γ-point phonons, permittivity and Born charges with their ground state (26 atoms, 24 k-points, further k-points of its own for the field's response): 83 s on 16 vCPUs (AMD EPYC).", "pydefect, finite-size charge corrections, 72 runs: 2 to 4 s each on 4 vCPUs, summing to 3.4 min.", "Its runs, timed or not, include those on the perfect crystal, and the semilocal search for the defect's structures."]}}